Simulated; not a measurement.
{"formula": "MgCrPuO6", "space_group": "P2_1/c", "property": "refractive index and optical absorption", "method": {"name": "r²SCAN by independent particles, moved to HSE06's gap, without excitons, local fields, phonons or spin–orbit coupling", "program": "dft", "known_error": "We have no test on magnets, and in our tests on 54 other crystals with direct gaps over 1.2 eV, it missed the refractive index measured below the gap by 3% on average."}, "notes": ["Spin–orbit coupling, which is left out, splits a partly filled f shell, and may change the gap and this spectrum markedly.", "The onsets share the error of HSE06's gap. We have no test on such magnets, and in our tests on four magnetic dioxides of actinides HSE06 missed the measured gap by 0.3 eV on average.", "The remaining notes are on the crystal's structure and ground state.", "A partly filled 5f shell has several states in r²SCAN, and a calculation can end in one that is up to 0.1 eV per atom above the lowest, with another gap and another ranking of the magnetic orders. An order of the 5f electrons can distort a crystal far more here than it really does: in our tests it strained a cubic one by 3.5%.", "r²SCAN puts the filled 5f levels of plutonium too high and the empty ones too low, so the real gap may be much wider than r²SCAN's, as it was by 1.5 to 2 eV in our tests of three dioxides.", "r²SCAN can choose the wrong magnetic order, or give one to a crystal that really has none."], "caution": "Some of these results are doubtful; see the notes after them.", "values": {"refractive_index_at_long_wavelengths": 2.33, "electronic_permittivity": 5.43, "refractive_index_at_589_nm": 2.52, "refractive_index_at_589_nm_by_polarisation": {"along b": 2.33, "at 38° from c": 2.5, "at 34° from a": 2.71}, "birefringence_at_long_wavelengths": 0.342, "birefringence_at_589_nm": 0.381, "abbe_number": null, "onset_of_direct_absorption_at_1_per_μm_eV": 2.53, "onset_above_band_gap_eV": 0.02, "onset_of_direct_absorption_at_10_per_μm_eV": 2.86, "direct_absorption_at_589_nm_per_μm": 0, "efficiency_of_an_ideal_solar_cell_0.5_μm_thick_by_direct_absorption_percent": 10.9}, "structure": {"cell": {"a": 4.957, "b": 9.1, "c": 9.523, "beta": 93.19}, "sites": [["Mg", "4e", 0.2478, 0.0866, 0.25], ["Cr", "4e", 0.252, 0.0527, 0.7505], ["Pu", "4e", 0.2514, 0.7498, 0.5006], ["O", "4e", 0.0206, 0.5916, 0.651], ["O", "4e", 0.0612, 0.2478, 0.121], ["O", "4e", 0.0766, 0.5704, 0.1367], ["O", "4e", 0.4274, 0.5703, 0.3635], ["O", "4e", 0.4356, 0.2486, 0.3773], ["O", "4e", 0.4777, 0.5926, 0.8495]], "relaxed_in": "r²SCAN", "starting_structure": "a calculated one from the Alexandria database"}, "ground_state": {"method": "r²SCAN", "program": "dft", "energy_above_hull_meV_per_atom": 191, "magnetic_order": "antiferromagnetic", "kind_of_order_is_decided_in_this_method": false}, "notes_on_the_results": {"notes": ["Every transition is moved up by 1.79 eV, which makes the least direct gap 2.51 eV, as in HSE06. That is also its band gap.", "The transition across r²SCAN's least direct gap is weak: its Kane energy 2|p|²/m is 0.01 eV, as a mean over polarisations. The first transition at that point whose mean Kane energy is 1 eV or more lies 2.95 eV higher.", "Some polarisation reaches 1 per μm at 2.51 eV, and at 2.72 eV all of them do, a spread of 0.21 eV. The first polarisation lies along b and the last at 14° from a, 90° apart. In between, the strongest absorption falls back to 0.70 per μm, at 2.68 eV.", "Up to 10 eV, the mean ε₂, smoothed by 0.1 eV, has peaks of 4.1 at 3.0 eV, 5.7 at 5.5 eV and 5.0 at 8.7 eV.", "The mean index rises by 0.2786 from 656 to 486 nm, for an Abbe number of 5.5, which doesn't count, since the crystal absorbs at or near those wavelengths.", "Sunlight (AM1.5G) offers 6.1 mA/cm² above the band gap of 2.51 eV, of which a film 500 nm thick on a mirror, with no reflection at its front, absorbs 5.4. With only the radiative loss of a perfect absorber with that gap, a film's efficiency would be 10.9%. That is as uncertain as the absorption near the edge.", "The shift exceeds the gap that it corrects, so the strength of the absorption near the edge is uncertain. Where that absorption is strong, the index is uncertain too, even at long wavelengths. In a magnet one shift for all transitions is crude, and those within an ion's own shell, which colour many such crystals, are missing. With Pu, spin–orbit coupling could lower the edge by anything from almost nothing to about 1.2 eV, and no value from this spectrum is corrected for that. If p, d or f levels of Pu form a band edge, spin–orbit coupling mixes them, which can brighten a weak or forbidden transition, though not one that parity forbids, and can shrink the spread between polarisations. r²SCAN misplaces the f levels of Pu, so the transitions from or to them are unreliable.", "The remaining notes are on the crystal's structure and ground state.", "The crystal's structure is within 0.1 Å of space group C2/c.", "The crystal's relaxation began in space group P-31c with 18 atoms in the primitive cell, and didn't keep that symmetry.", "The ground state's moments on plutonium are the spins alone, without the orbital moments that spin–orbit coupling brings. The real moments on plutonium, and their order, may be quite different, or they may vanish.", "The magnetic order is undecided, since the states that were compared may fill their orbitals differently.", "Against the structure on which the magnetic orders were first compared, the lowest one's relaxation strains the crystal by up to 4.7% and shifts atoms by up to 0.27 Å.", "The ground state's band edges weren't searched for again with spin–orbit coupling, so its gap with that may be too wide."]}, "run_times": {"this_property": ["HSE06 single point with band energies, 2 runs (72 atoms, 4 k-points, bands at 4 k-points, spin-polarised): 14 to 34 min each on 32 vCPUs.", "PBEsol+U single point, 2 runs (72 atoms, 6 k-points, spin-polarised): 93 s to 2.0 min each on 16 vCPUs (Intel Xeon).", "PBEsol+U search for the lowest filling of the orbitals (72 atoms, 6 k-points, spin-polarised, light settings): 18 min on 16 vCPUs (Intel Xeon).", "r²SCAN single point with independent-particle optics (72 atoms, 54 k-points, 329 empty bands, k·p interpolation between the k-points, spin-polarised): 2.9 h on 32 vCPUs (Intel Xeon).", "r²SCAN single point with independent-particle optics (72 atoms, 54 k-points, 1 k-point for the optics, 225 empty bands, spin-polarised): 16 min on 16 vCPUs (Intel Xeon).", "Together these used 128 vCPU-hours."]}}